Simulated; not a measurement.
{"formula": "BaGa2O4", "space_group": "C2", "property": "band gap", "method": {"name": "HSE06, without phonons or spin–orbit coupling, but for the values that name the coupling", "program": "dft", "known_error": "In our tests on crystals other than halides to which it gave 4 to 6 eV, HSE06 missed 14 measured band gaps by 0.4 eV on average, nearly always too narrow, and 28 edges of absorption by as much, either way."}, "values": {"band_gap_eV": 4.77, "gap_type": "direct", "valence_top_at": "Γ", "conduction_bottom_at": "Γ", "least_direct_gap_eV": 4.77, "band_gap_with_spin_orbit_eV": 4.76}, "structure": {"cell": {"a": 5.501, "b": 10.366, "c": 8.57, "beta": 95.6}, "sites": [["Ba", "2a", 0, 0, 0], ["Ba", "2b", 0, 0.0782, 0.5], ["Ga", "4c", -0.0052, 0.7412, 0.3113], ["Ga", "4c", 0.0647, 0.319, 0.1838], ["O", "2a", 0, 0.4062, 0], ["O", "2b", 0, 0.6568, 0.5], ["O", "4c", 0.166, 0.9026, 0.7097], ["O", "4c", 0.1878, 0.2616, 0.7172], ["O", "4c", 0.2499, 0.6655, 0.8245]], "relaxed_in": "r²SCAN", "starting_structure": "a calculated one from the Alexandria database"}, "ground_state": {"method": "r²SCAN", "program": "dft", "energy_above_hull_meV_per_atom": 129, "band_gap_eV": 3.68, "magnetic_order": "none"}, "notes_on_the_results": {"notes": ["The gap with spin–orbit coupling is HSE06's, less the 0.01 eV that the coupling takes from the gap in r²SCAN on this structure.", "The remaining notes are on the crystal's structure and ground state.", "The crystal lies 129 meV per atom above another structure of this formula, one built by analogy with a form of BaFe₂O₄, in space group Cmc2_1."]}, "run_times": {"this_property": ["HSE06 single point with band energies (14 atoms, 24 k-points, bands at 2 k-points): 21 s on 16 vCPUs (AMD EPYC).", "r²SCAN+SOC single point with band energies (14 atoms, 45 k-points, with a search for the band edges over many further k-points): 49 s on 16 vCPUs (AMD EPYC).", "Together these used 19 vCPU-minutes.", "Of these, the runs added for a study of the band edges with spin–orbit coupling (methods run: r²SCAN+SOC) used 13 vCPU-minutes.", "A calculation may also rest on runs that weren't added for it."]}}